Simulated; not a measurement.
{"formula": "AgC4NH3I", "space_group": "P-1", "property": "electric field gradients and quadrupole couplings", "method": {"name": "r²SCAN+rVV10", "program": "dft", "known_error": "In our tests on 74 crystals, 83 quadrupole couplings of various elements lay typically 10% from the measured ones, and within 25% four times in five, though small ones can be far off."}, "notes": ["The gradients are for atoms at rest. Vzz is the tensor's principal value of largest size. A coupling is the size of eQVzz/h, for the isotope's tabulated quadrupole moment Q (Stone, IAEA, INDC(NDS)-0833, 2021). A site's number counts its element's sites in the structure's order.", "Spin–orbit coupling is left out, which can move the gradients at and beside I. In our tests it moved some heavy elements' by next to nothing, and Bi's in Bi₂Se₃ by over half.", "Our tests had no ²H, and no ¹⁴N in a molecule. Where water or a CH₃, NH₃ or NH₄ group turns, a measured coupling is an average, and can be far smaller.", "The remaining notes are on the crystal's structure and ground state.", "r²SCAN+rVV10 puts Cu's and Ag's filled d levels too high, so such a compound's gap is typically 0.6 to 1.1 eV too narrow, and can close.", "With spin–orbit coupling a gap in r²SCAN+rVV10 is usually too narrow, so it needn't be nearer the real one than the gap without."], "caution": "Some of these results are doubtful; see the notes after them.", "values": {"sites": {"Ag": {"Vzz_1e21_V_per_m2": -6.29, "asymmetry": 0.48}, "C1": {"Vzz_1e21_V_per_m2": 2.29, "asymmetry": 0.99}, "C2": {"Vzz_1e21_V_per_m2": 3.8, "asymmetry": 0.22}, "C3": {"Vzz_1e21_V_per_m2": 3.59, "asymmetry": 0.58}, "C4": {"Vzz_1e21_V_per_m2": 3.09, "asymmetry": 0.15}, "N": {"Vzz_1e21_V_per_m2": -7.04, "asymmetry": 0.1, "isotope": "14N", "quadrupole_coupling_size_MHz": 3.48, "highest_NQR_line_MHz": 2.7}, "H1": {"Vzz_1e21_V_per_m2": 2.77, "asymmetry": 0.05, "isotope": "2H", "quadrupole_coupling_size_MHz": 0.191, "highest_NQR_line_MHz": 0.146}, "H2": {"Vzz_1e21_V_per_m2": 2.84, "asymmetry": 0.05, "isotope": "2H", "quadrupole_coupling_size_MHz": 0.196, "highest_NQR_line_MHz": 0.149}, "H3": {"Vzz_1e21_V_per_m2": 2.7, "asymmetry": 0.07, "isotope": "2H", "quadrupole_coupling_size_MHz": 0.187, "highest_NQR_line_MHz": 0.143}, "I": {"Vzz_1e21_V_per_m2": -22.4, "asymmetry": 0.88, "Vzz_axis": "at 73° to its shortest bond (to Ag)", "isotope": "127I", "quadrupole_coupling_size_MHz": 373, "highest_NQR_line_MHz": 101}}}, "structure": {"cell": {"a": 4.575, "b": 7.51, "c": 9.353, "alpha": 65.8, "beta": 75.42, "gamma": 78.36}, "sites": [["Ag", "2i", 0.2134, 0.333, 0.0481], ["C", "2i", 0.0077, 0.9244, 0.5763], ["C", "2i", 0.2577, 0.7776, 0.5905], ["C", "2i", 0.4413, 0.9403, 0.3106], ["C", "2i", 0.4732, 0.7851, 0.4571], ["N", "2i", 0.2117, 0.0808, 0.2935], ["H", "2i", 0.2758, 0.6625, 0.7065], ["H", "2i", 0.3308, 0.3245, 0.5376], ["H", "2i", 0.3869, 0.0498, 0.7956], ["I", "2i", 0.185, 0.6751, 0.134]], "relaxed_in": "r²SCAN+rVV10", "starting_structure": "a calculated one from the Open Quantum Materials Database"}, "ground_state": {"method": "r²SCAN+rVV10", "program": "dft", "energy_above_hull_meV_per_atom": 202, "magnetic_order": "none"}, "notes_on_the_results": {"notes": ["By Löwdin's projections, I's p orbital along the axis of Vzz holds 1.93 electrons, and the two across it 1.80 each on average. These counts move charge from anions to cations, so they compare only between sites with like neighbours, and to about 0.03 electron. In our tests an imbalance of under 0.2 electron followed the gradient poorly.", "Where the asymmetry is near 1, Vzz's sign and axis say little."]}, "run_times": {"this_property": ["r²SCAN+rVV10 single point with electric field gradients (20 atoms, 160 k-points): 16 s on 16 vCPUs (AMD EPYC).", "r²SCAN+rVV10 single point (20 atoms, 160 k-points): 22 s on 16 vCPUs (AMD EPYC).", "Together these used 10 vCPU-minutes."]}}